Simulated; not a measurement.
{"material": "amorphous La₀.₉B₀.₁O₁.₅ on 4H-SiC", "family": "amorphous insulators on GaN and silicon carbide", "design": {"channel": "4H-SiC", "host": "La", "guest": "B", "share": 0.1, "nitrogen": 0}, "what": "one periodic stack of partly crystallised La₀.₉B₀.₁O₁.₅ and 4H-SiC(0001), with two interfaces", "formula": "La31B3C120H24O63Si120", "method": "Quenched from the melt with the learned potential PET-MAD, and partly relaxed in r²SCAN with the channel's inner planes held. The barriers use this stack's line-up, HSE06 edges for the channel, and dielectric-dependent PBE0 edges for the vibrating glass. The channel is two mirrored halves, whose backs are capped with hydrogen and face each other across a gap.", "check_against_measurements": {"summary": "Barriers for holes were compared with 18 photoemission values from three groups, mostly of simple oxides on GaN. A change of insulator within one group's values was 0.63 eV off, against 1.03 eV for predicting no change, but among the metal oxides alone it was hardly better than predicting no change. Barriers for electrons failed the same check (1.6 eV off, no better than no change), and oxynitrides, the interface's own dipole and the other properties are unchecked.", "properties": {"barrier for holes": {"bar": "missed, with an error in a change of 0.63 eV, where 0.5 was allowed and predicting no change gives 1.03", "least_change_taken_as_resolved": "0.65 eV"}}, "failed": {"barrier for electrons": "an error in a change of 1.63 eV, against a bar of 0.50 and 1.60 for predicting no change"}}, "known_limit": "Against 12 measured cases on GaN and SiC, ten of this method's conduction edges were within about 0.8 eV, as often high as low. MgO's was about 3 eV too low, and that of an oxide of Al and Ti 1.5 eV too high. So a change in the barrier for electrons between insulators was no better than predicting none.", "caveats": ["By our own rule, a cell is partly crystallised if its cations' strongest Bragg peak is over half a perfect crystal's. Glassy ones have 0.15 to 0.4 of it, and some lie between.", "The hybrid's gaps of these glasses can miss those of real films by about 2 eV either way. Silica's is 9.9 eV against a measured 8.9 (Afanas'ev and Stesmans, 2000), and MgO's barriers on GaN are 2.3 eV for holes and 0.1 for electrons, against a measured 1.2 and 2.8 (Supardan and colleagues, 2019)."], "quench_ps": 13.8, "partly_crystallised": true, "strongest_bragg_peak_of_the_cations": 0.548, "barriers_ev": {"electrons": -0.207, "holes": 2.209}, "r2scan_gap_at_one_k_point_ev": 1.727, "largest_force_left_ev_angstrom": 0.146, "structure_from_learned_potential": {"lattice_angstrom": [[9.228, 5.328, 0.0], [-9.228, 5.328, 0.0], [0.0, 0.0, 46.028]], "sites_fractional": [["Si", 0.9978, 0.5035, 0.5956], ["Si", 0.1658, 0.8335, 0.5977], ["Si", 0.9963, 0.9973, 0.5966], ["Si", 0.1666, 0.33, 0.5974], ["Si", 0.3329, 0.6637, 0.5957], ["Si", 0.3374, 0.1679, 0.5958], ["Si", 0.4977, 0.4979, 0.5891], ["Si", 0.6609, 0.8312, 0.595], ["Si", 0.4979, 0.0001, 0.5965], ["Si", 0.6687, 0.3384, 0.5957], ["Si", 0.8262, 0.6641, 0.5941], ["Si", 0.8313, 0.168, 0.5978], ["C", 0.1675, 0.668, 0.5825], ["C", 0.3315, 0.999, 0.5823], ["C", 0.1663, 0.1645, 0.5827], ["C", 0.3288, 0.4965, 0.5811], ["C", 0.4967, 0.8328, 0.5816], ["C", 0.5007, 0.3324, 0.5805], ["C", 0.6633, 0.6678, 0.5798], ["C", 0.8304, 0.9999, 0.5827], ["C", 0.6659, 0.1679, 0.5827], ["C", 0.8326, 0.5013, 0.5807], ["C", 0.9981, 0.8317, 0.5825], ["C", 1.0, 0.3337, 0.5833], ["Si", 0.1669, 0.6674, 0.5413], ["Si", 0.3326, 0.9994, 0.5413], ["Si", 0.1663, 0.166, 0.5414], ["Si", 0.3319, 0.4991, 0.5402], ["Si", 0.4993, 0.8336, 0.5409], ["Si", 0.5001, 0.3328, 0.5399], ["Si", 0.6663, 0.6672, 0.5395], ["Si", 0.8328, 0.0004, 0.5414], ["Si", 0.6668, 0.1668, 0.5414], ["Si", 0.8334, 0.5, 0.5404], ["Si", 0.0004, 0.8334, 0.5413], ["Si", 0.9998, 0.3331, 0.5417], ["C", 0.1667, 0.5, 0.5271], ["C", 0.3333, 0.8333, 0.5271], ["C", 0.1667, 1.0, 0.5271], ["C", 0.3333, 0.3333, 0.5271], ["C", 0.5, 0.6667, 0.5271], ["C", 0.5, 0.1667, 0.5271], ["C", 0.6667, 0.5, 0.5271], ["C", 0.8333, 0.8333, 0.5271], ["C", 0.6667, 1.0, 0.5271], ["C", 0.8333, 0.3333, 0.5271], ["C", 0.0, 0.6667, 0.5271], ["C", 0.0, 0.1667, 0.5271], ["Si", 0.1667, 0.5, 0.486], ["Si", 0.3333, 0.8333, 0.486], ["Si", 0.1667, 1.0, 0.486], ["Si", 0.3333, 0.3333, 0.486], ["Si", 0.5, 0.6667, 0.486], ["Si", 0.5, 0.1667, 0.486], ["Si", 0.6667, 0.5, 0.486], ["Si", 0.8333, 0.8333, 0.486], ["Si", 0.6667, 1.0, 0.486], ["Si", 0.8333, 0.3333, 0.486], ["Si", 0.0, 0.6667, 0.486], ["Si", 0.0, 0.1667, 0.486], ["C", 0.1667, 0.6667, 0.4723], ["C", 0.3333, 0.0, 0.4723], ["C", 0.1667, 0.1667, 0.4723], ["C", 0.3333, 0.5, 0.4723], ["C", 0.5, 0.8333, 0.4723], ["C", 0.5, 0.3333, 0.4723], ["C", 0.6667, 0.6667, 0.4723], ["C", 0.8333, 0.0, 0.4723], ["C", 0.6667, 0.1667, 0.4723], ["C", 0.8333, 0.5, 0.4723], ["C", 0.0, 0.8333, 0.4723], ["C", 0.0, 0.3333, 0.4723], ["Si", 0.1667, 0.6667, 0.4313], ["Si", 0.3333, 0.0, 0.4313], ["Si", 0.1667, 0.1667, 0.4313], ["Si", 0.3333, 0.5, 0.4313], ["Si", 0.5, 0.8333, 0.4313], ["Si", 0.5, 0.3333, 0.4313], ["Si", 0.6667, 0.6667, 0.4313], ["Si", 0.8333, 0.0, 0.4313], ["Si", 0.6667, 0.1667, 0.4313], ["Si", 0.8333, 0.5, 0.4313], ["Si", 0.0, 0.8333, 0.4313], ["Si", 0.0, 0.3333, 0.4313], ["C", 1.0, 0.5, 0.4177], ["C", 0.1667, 0.8333, 0.4177], ["C", 0.0, 0.0, 0.4177], ["C", 0.1667, 0.3333, 0.4177], ["C", 0.3333, 0.6667, 0.4177], ["C", 0.3333, 0.1667, 0.4177], ["C", 0.5, 0.5, 0.4177], ["C", 0.6667, 0.8333, 0.4177], ["C", 0.5, 1.0, 0.4177], ["C", 0.6667, 0.3333, 0.4177], ["C", 0.8333, 0.6667, 0.4177], ["C", 0.8333, 0.1667, 0.4177], ["Si", 1.0, 0.5, 0.3766], ["Si", 0.1667, 0.8333, 0.3766], ["Si", 0.0, 0.0, 0.3766], ["Si", 0.1667, 0.3333, 0.3766], ["Si", 0.3333, 0.6667, 0.3766], ["Si", 0.3333, 0.1667, 0.3766], ["Si", 0.5, 0.5, 0.3766], ["Si", 0.6667, 0.8333, 0.3766], ["Si", 0.5, 1.0, 0.3766], ["Si", 0.6667, 0.3333, 0.3766], ["Si", 0.8333, 0.6667, 0.3766], ["Si", 0.8333, 0.1667, 0.3766], ["C", 0.1667, 0.6667, 0.3629], ["C", 0.3333, 0.0, 0.3629], ["C", 0.1667, 0.1667, 0.3629], ["C", 0.3333, 0.5, 0.3629], ["C", 0.5, 0.8333, 0.3629], ["C", 0.5, 0.3333, 0.3629], ["C", 0.6667, 0.6667, 0.3629], ["C", 0.8333, 0.0, 0.3629], ["C", 0.6667, 0.1667, 0.3629], ["C", 0.8333, 0.5, 0.3629], ["C", 0.0, 0.8333, 0.3629], ["C", 0.0, 0.3333, 0.3629], ["H", 0.1667, 0.6667, 0.3396], ["H", 0.3333, 0.0, 0.3396], ["H", 0.1667, 0.1667, 0.3396], ["H", 0.3333, 0.5, 0.3396], ["H", 0.5, 0.8333, 0.3396], ["H", 0.5, 0.3333, 0.3396], ["H", 0.6667, 0.6667, 0.3396], ["H", 0.8333, 0.0, 0.3396], ["H", 0.6667, 0.1667, 0.3396], ["H", 0.8333, 0.5, 0.3396], ["H", 0.0, 0.8333, 0.3396], ["H", 0.0, 0.3333, 0.3396], ["Si", 0.0077, 0.5021, 0.0018], ["Si", 0.1581, 0.8277, 0.9998], ["Si", 0.995, 0.9964, 0.9989], ["Si", 0.1712, 0.3404, 0.0011], ["Si", 0.3331, 0.6767, 0.0008], ["Si", 0.3264, 0.1614, 0.998], ["Si", 0.4985, 0.5132, 0.9994], ["Si", 0.6649, 0.8421, 0.9998], ["Si", 0.4975, 0.0018, 0.9999], ["Si", 0.6724, 0.3339, 0.9986], ["Si", 0.8299, 0.6662, 0.9999], ["Si", 0.8413, 0.1714, 0.0007], ["C", 0.1667, 0.6703, 0.0153], ["C", 0.3289, 0.9984, 0.0128], ["C", 0.1643, 0.1662, 0.0125], ["C", 0.334, 0.5079, 0.0144], ["C", 0.5005, 0.8392, 0.0143], ["C", 0.4997, 0.3363, 0.0099], ["C", 0.667, 0.6732, 0.0132], ["C", 0.8339, 0.0022, 0.0138], ["C", 0.6684, 0.1676, 0.0128], ["C", 0.8348, 0.5008, 0.013], ["C", 0.9958, 0.8323, 0.0135], ["C", 0.0032, 0.3351, 0.0151], ["Si", 0.1668, 0.6675, 0.0554], ["Si", 0.3323, 0.9995, 0.0543], ["Si", 0.1661, 0.1661, 0.0542], ["Si", 0.3336, 0.5016, 0.055], ["Si", 0.5002, 0.8345, 0.055], ["Si", 0.4998, 0.3338, 0.0535], ["Si", 0.6667, 0.6681, 0.0545], ["Si", 0.8336, 0.0002, 0.0547], ["Si", 0.667, 0.1668, 0.0544], ["Si", 0.8334, 0.5001, 0.0545], ["Si", 0.9992, 0.8332, 0.0546], ["Si", 0.0006, 0.3334, 0.0554], ["C", 0.1667, 0.5, 0.0683], ["C", 0.3333, 0.8333, 0.0683], ["C", 0.1667, 1.0, 0.0683], ["C", 0.3333, 0.3333, 0.0683], ["C", 0.5, 0.6667, 0.0683], ["C", 0.5, 0.1667, 0.0683], ["C", 0.6667, 0.5, 0.0683], ["C", 0.8333, 0.8333, 0.0683], ["C", 0.6667, 1.0, 0.0683], ["C", 0.8333, 0.3333, 0.0683], ["C", 0.0, 0.6667, 0.0683], ["C", 0.0, 0.1667, 0.0683], ["Si", 0.1667, 0.5, 0.1094], ["Si", 0.3333, 0.8333, 0.1094], ["Si", 0.1667, 1.0, 0.1094], ["Si", 0.3333, 0.3333, 0.1094], ["Si", 0.5, 0.6667, 0.1094], ["Si", 0.5, 0.1667, 0.1094], ["Si", 0.6667, 0.5, 0.1094], ["Si", 0.8333, 0.8333, 0.1094], ["Si", 0.6667, 1.0, 0.1094], ["Si", 0.8333, 0.3333, 0.1094], ["Si", 0.0, 0.6667, 0.1094], ["Si", 0.0, 0.1667, 0.1094], ["C", 0.1667, 0.6667, 0.1231], ["C", 0.3333, 0.0, 0.1231], ["C", 0.1667, 0.1667, 0.1231], ["C", 0.3333, 0.5, 0.1231], ["C", 0.5, 0.8333, 0.1231], ["C", 0.5, 0.3333, 0.1231], ["C", 0.6667, 0.6667, 0.1231], ["C", 0.8333, 0.0, 0.1231], ["C", 0.6667, 0.1667, 0.1231], ["C", 0.8333, 0.5, 0.1231], ["C", 0.0, 0.8333, 0.1231], ["C", 0.0, 0.3333, 0.1231], ["Si", 0.1667, 0.6667, 0.1641], ["Si", 0.3333, 0.0, 0.1641], ["Si", 0.1667, 0.1667, 0.1641], ["Si", 0.3333, 0.5, 0.1641], ["Si", 0.5, 0.8333, 0.1641], ["Si", 0.5, 0.3333, 0.1641], ["Si", 0.6667, 0.6667, 0.1641], ["Si", 0.8333, 0.0, 0.1641], ["Si", 0.6667, 0.1667, 0.1641], ["Si", 0.8333, 0.5, 0.1641], ["Si", 0.0, 0.8333, 0.1641], ["Si", 0.0, 0.3333, 0.1641], ["C", 1.0, 0.5, 0.1777], ["C", 0.1667, 0.8333, 0.1777], ["C", 0.0, 0.0, 0.1777], ["C", 0.1667, 0.3333, 0.1777], ["C", 0.3333, 0.6667, 0.1777], ["C", 0.3333, 0.1667, 0.1777], ["C", 0.5, 0.5, 0.1777], ["C", 0.6667, 0.8333, 0.1777], ["C", 0.5, 1.0, 0.1777], ["C", 0.6667, 0.3333, 0.1777], ["C", 0.8333, 0.6667, 0.1777], ["C", 0.8333, 0.1667, 0.1777], ["Si", 1.0, 0.5, 0.2188], ["Si", 0.1667, 0.8333, 0.2188], ["Si", 0.0, 0.0, 0.2188], ["Si", 0.1667, 0.3333, 0.2188], ["Si", 0.3333, 0.6667, 0.2188], ["Si", 0.3333, 0.1667, 0.2188], ["Si", 0.5, 0.5, 0.2188], ["Si", 0.6667, 0.8333, 0.2188], ["Si", 0.5, 1.0, 0.2188], ["Si", 0.6667, 0.3333, 0.2188], ["Si", 0.8333, 0.6667, 0.2188], ["Si", 0.8333, 0.1667, 0.2188], ["C", 0.1667, 0.6667, 0.2325], ["C", 0.3333, 0.0, 0.2325], ["C", 0.1667, 0.1667, 0.2325], ["C", 0.3333, 0.5, 0.2325], ["C", 0.5, 0.8333, 0.2325], ["C", 0.5, 0.3333, 0.2325], ["C", 0.6667, 0.6667, 0.2325], ["C", 0.8333, 0.0, 0.2325], ["C", 0.6667, 0.1667, 0.2325], ["C", 0.8333, 0.5, 0.2325], ["C", 0.0, 0.8333, 0.2325], ["C", 0.0, 0.3333, 0.2325], ["H", 0.1667, 0.6667, 0.2558], ["H", 0.3333, 0.0, 0.2558], ["H", 0.1667, 0.1667, 0.2558], ["H", 0.3333, 0.5, 0.2558], ["H", 0.5, 0.8333, 0.2558], ["H", 0.5, 0.3333, 0.2558], ["H", 0.6667, 0.6667, 0.2558], ["H", 0.8333, 0.0, 0.2558], ["H", 0.6667, 0.1667, 0.2558], ["H", 0.8333, 0.5, 0.2558], ["H", 0.0, 0.8333, 0.2558], ["H", 0.0, 0.3333, 0.2558], ["La", 0.2987, 0.2531, 0.8675], ["O", 0.1382, 0.8104, 0.9644], ["La", 0.7707, 0.8004, 0.9317], ["O", 0.8492, 0.3361, 0.8201], ["O", 0.9903, 0.5147, 0.6307], ["O", 0.6045, 0.1715, 0.7642], ["La", 0.5744, 0.4849, 0.8168], ["O", 0.6043, 0.4229, 0.7063], ["O", 0.3044, 0.5713, 0.7838], ["O", 0.6228, 0.4763, 0.7706], ["O", 0.0713, 0.2595, 0.8526], ["O", 0.0503, 0.9022, 0.6888], ["O", 0.3669, 0.7964, 0.8986], ["O", 0.833, 0.0385, 0.9078], ["O", 0.0989, 0.0154, 0.879], ["La", 0.9464, 0.6805, 0.6646], ["O", 0.4653, 0.5415, 0.8645], ["O", 0.0096, 0.1673, 0.6871], ["O", 0.7409, 0.7276, 0.6813], ["O", 0.6685, 0.3544, 0.6304], ["La", 0.4274, 0.2634, 0.7377], ["O", 0.4952, 0.5375, 0.9641], ["O", 0.3696, 0.0961, 0.6994], ["O", 0.9798, 0.982, 0.9632], ["O", 0.1806, 0.0579, 0.7548], ["La", 0.1034, 0.8124, 0.8545], ["O", 0.3167, 0.9826, 0.8292], ["B", 0.4493, 0.6588, 0.7838], ["O", 0.7292, 0.3109, 0.8947], ["O", 0.7926, 0.9453, 0.7419], ["B", 0.5864, 0.6229, 0.882], ["O", 0.5739, 0.3056, 0.8551], ["La", 0.2676, 0.5684, 0.729], ["O", 0.2721, 0.3466, 0.7279], ["O", 0.8195, 0.6568, 0.9639], ["O", 0.2977, 0.337, 0.9118], ["La", 0.5731, 0.9697, 0.7348], ["La", 0.9049, 0.5309, 0.9346], ["La", 0.5918, 0.1998, 0.6678], ["O", 0.6642, 0.981, 0.8265], ["O", 0.4932, 0.0075, 0.9637], ["La", 0.0771, 0.3767, 0.803], ["O", 0.9908, 0.9939, 0.6319], ["O", 0.0215, 0.3811, 0.7528], ["O", 0.6464, 0.8116, 0.6301], ["O", 0.8132, 0.3116, 0.696], ["O", 0.0315, 0.5042, 0.9671], ["O", 0.9017, 0.6549, 0.7331], ["La", 0.2887, 0.5534, 0.9298], ["O", 0.4369, 0.6438, 0.6909], ["O", 0.8318, 0.1709, 0.6335], ["La", 0.1424, 0.8537, 0.7273], ["O", 0.1647, 0.8314, 0.6334], ["O", 0.5257, 0.7302, 0.7592], ["La", 0.7997, 0.9684, 0.6664], ["O", 0.4723, 0.1761, 0.8995], ["La", 0.6904, 0.1161, 0.9326], ["La", 0.0286, 0.1654, 0.7369], ["O", 0.9973, 0.6535, 0.8912], ["La", 0.1896, 0.1176, 0.6651], ["La", 0.174, 0.0661, 0.8027], ["La", 0.3008, 0.9264, 0.9313], ["La", 0.4959, 0.3565, 0.9388], ["B", 0.5938, 0.2657, 0.8826], ["O", 0.5329, 0.6809, 0.8087], ["La", 0.3555, 0.8057, 0.6662], ["O", 0.334, 0.7009, 0.966], ["O", 0.3421, 0.6494, 0.6308], ["La", 0.6826, 0.6543, 0.7277], ["O", 0.6622, 0.861, 0.9642], ["O", 0.5955, 0.9836, 0.687], ["O", 0.0475, 0.4026, 0.9128], ["O", 0.9398, 0.8674, 0.8233], ["O", 0.1775, 0.3299, 0.6327], ["O", 0.9884, 0.1281, 0.7912], ["La", 0.5392, 0.5817, 0.6544], ["O", 0.6867, 0.3292, 0.9623], ["La", 0.6092, 0.1565, 0.815], ["La", 0.8146, 0.4086, 0.7391], ["O", 0.3367, 0.8181, 0.7306], ["La", 0.9775, 0.4278, 0.8682], ["La", 0.4274, 0.7544, 0.8522], ["La", 0.0227, 0.3769, 0.6648], ["O", 0.7952, 0.6542, 0.6285], ["O", 0.1251, 0.6184, 0.6906], ["O", 0.6238, 0.5646, 0.9046], ["O", 0.8618, 0.1802, 0.9651], ["O", 0.1868, 0.3558, 0.966], ["O", 0.4946, 0.9971, 0.6317], ["La", 0.8889, 0.0176, 0.86], ["O", 0.362, 0.1827, 0.6306], ["O", 0.6667, 0.7706, 0.8768], ["La", 0.0636, 0.1829, 0.9324], ["O", 0.3466, 0.3032, 0.8142], ["La", 0.7719, 0.8993, 0.7913], ["O", 0.3156, 0.146, 0.962], ["O", 0.175, 0.6193, 0.8434]]}, "structure_after_r2scan": {"lattice_angstrom": [[9.228, 5.328, 0.0], [-9.228, 5.328, 0.0], [0.0, 0.0, 46.028]], "sites_fractional": [["Si", 0.999, 0.4989, 0.5958], ["Si", 0.1668, 0.8323, 0.5972], ["Si", 0.0002, 0.9963, 0.596], ["Si", 0.1676, 0.3268, 0.5968], ["Si", 0.3297, 0.6621, 0.5952], ["Si", 0.3368, 0.1672, 0.5953], ["Si", 0.4975, 0.4973, 0.5849], ["Si", 0.6577, 0.8262, 0.5963], ["Si", 0.4982, 0.9978, 0.5967], ["Si", 0.6692, 0.3387, 0.5962], ["Si", 0.8319, 0.6642, 0.5942], ["Si", 0.8321, 0.1654, 0.5984], ["C", 0.1654, 0.6656, 0.5821], ["C", 0.3329, 0.9985, 0.5824], ["C", 0.167, 0.1632, 0.5819], ["C", 0.3297, 0.4958, 0.5809], ["C", 0.4966, 0.8308, 0.5819], ["C", 0.5014, 0.3324, 0.5804], ["C", 0.6652, 0.6655, 0.5806], ["C", 0.8299, 0.9963, 0.5838], ["C", 0.6664, 0.1675, 0.5835], ["C", 0.8341, 0.4995, 0.5811], ["C", 0.9998, 0.831, 0.5819], ["C", 0.0004, 0.3306, 0.5833], ["Si", 0.1663, 0.6672, 0.5412], ["Si", 0.3325, 0.9989, 0.5413], ["Si", 0.166, 0.1653, 0.5411], ["Si", 0.3315, 0.499, 0.5395], ["Si", 0.4994, 0.8337, 0.5411], ["Si", 0.5003, 0.3322, 0.5393], ["Si", 0.6673, 0.6675, 0.5394], ["Si", 0.8324, 0.9999, 0.5418], ["Si", 0.6673, 0.167, 0.5418], ["Si", 0.8341, 0.4997, 0.5407], ["Si", 0.0009, 0.833, 0.5411], ["Si", 0.9995, 0.332, 0.5417], ["C", 0.1667, 0.5, 0.5271], ["C", 0.3333, 0.8333, 0.5271], ["C", 0.1667, 1.0, 0.5271], ["C", 0.3333, 0.3333, 0.5271], ["C", 0.5, 0.6667, 0.5271], ["C", 0.5, 0.1667, 0.5271], ["C", 0.6667, 0.5, 0.5271], ["C", 0.8333, 0.8333, 0.5271], ["C", 0.6667, 1.0, 0.5271], ["C", 0.8333, 0.3333, 0.5271], ["C", 0.0, 0.6667, 0.5271], ["C", 0.0, 0.1667, 0.5271], ["Si", 0.1667, 0.5, 0.486], ["Si", 0.3333, 0.8333, 0.486], ["Si", 0.1667, 1.0, 0.486], ["Si", 0.3333, 0.3333, 0.486], ["Si", 0.5, 0.6667, 0.486], ["Si", 0.5, 0.1667, 0.486], ["Si", 0.6667, 0.5, 0.486], ["Si", 0.8333, 0.8333, 0.486], ["Si", 0.6667, 1.0, 0.486], ["Si", 0.8333, 0.3333, 0.486], ["Si", 0.0, 0.6667, 0.486], ["Si", 0.0, 0.1667, 0.486], ["C", 0.1667, 0.6667, 0.4723], ["C", 0.3333, 0.0, 0.4723], ["C", 0.1667, 0.1667, 0.4723], ["C", 0.3333, 0.5, 0.4723], ["C", 0.5, 0.8333, 0.4723], ["C", 0.5, 0.3333, 0.4723], ["C", 0.6667, 0.6667, 0.4723], ["C", 0.8333, 0.0, 0.4723], ["C", 0.6667, 0.1667, 0.4723], ["C", 0.8333, 0.5, 0.4723], ["C", 0.0, 0.8333, 0.4723], ["C", 0.0, 0.3333, 0.4723], ["Si", 0.1667, 0.6667, 0.4313], ["Si", 0.3333, 0.0, 0.4313], ["Si", 0.1667, 0.1667, 0.4313], ["Si", 0.3333, 0.5, 0.4313], ["Si", 0.5, 0.8333, 0.4313], ["Si", 0.5, 0.3333, 0.4313], ["Si", 0.6667, 0.6667, 0.4313], ["Si", 0.8333, 0.0, 0.4313], ["Si", 0.6667, 0.1667, 0.4313], ["Si", 0.8333, 0.5, 0.4313], ["Si", 0.0, 0.8333, 0.4313], ["Si", 0.0, 0.3333, 0.4313], ["C", 1.0, 0.5, 0.4177], ["C", 0.1667, 0.8333, 0.4177], ["C", 0.0, 0.0, 0.4177], ["C", 0.1667, 0.3333, 0.4177], ["C", 0.3333, 0.6667, 0.4177], ["C", 0.3333, 0.1667, 0.4177], ["C", 0.5, 0.5, 0.4177], ["C", 0.6667, 0.8333, 0.4177], ["C", 0.5, 1.0, 0.4177], ["C", 0.6667, 0.3333, 0.4177], ["C", 0.8333, 0.6667, 0.4177], ["C", 0.8333, 0.1667, 0.4177], ["Si", 1.0, 0.5, 0.3766], ["Si", 0.1667, 0.8333, 0.3766], ["Si", 0.0, 0.0, 0.3766], ["Si", 0.1667, 0.3333, 0.3766], ["Si", 0.3333, 0.6667, 0.3766], ["Si", 0.3333, 0.1667, 0.3766], ["Si", 0.5, 0.5, 0.3766], ["Si", 0.6667, 0.8333, 0.3766], ["Si", 0.5, 1.0, 0.3766], ["Si", 0.6667, 0.3333, 0.3766], ["Si", 0.8333, 0.6667, 0.3766], ["Si", 0.8333, 0.1667, 0.3766], ["C", 0.1667, 0.6667, 0.3629], ["C", 0.3333, 0.0, 0.3629], ["C", 0.1667, 0.1667, 0.3629], ["C", 0.3333, 0.5, 0.3629], ["C", 0.5, 0.8333, 0.3629], ["C", 0.5, 0.3333, 0.3629], ["C", 0.6667, 0.6667, 0.3629], ["C", 0.8333, 0.0, 0.3629], ["C", 0.6667, 0.1667, 0.3629], ["C", 0.8333, 0.5, 0.3629], ["C", 0.0, 0.8333, 0.3629], ["C", 0.0, 0.3333, 0.3629], ["H", 0.1667, 0.6667, 0.3396], ["H", 0.3333, 0.0, 0.3396], ["H", 0.1667, 0.1667, 0.3396], ["H", 0.3333, 0.5, 0.3396], ["H", 0.5, 0.8333, 0.3396], ["H", 0.5, 0.3333, 0.3396], ["H", 0.6667, 0.6667, 0.3396], ["H", 0.8333, 0.0, 0.3396], ["H", 0.6667, 0.1667, 0.3396], ["H", 0.8333, 0.5, 0.3396], ["H", 0.0, 0.8333, 0.3396], ["H", 0.0, 0.3333, 0.3396], ["Si", 0.0072, 0.5028, 0.0002], ["Si", 0.1622, 0.8294, 0.0001], ["Si", 0.9926, 0.9922, 1.0], ["Si", 0.1713, 0.3387, 0.0011], ["Si", 0.3342, 0.6729, 0.0009], ["Si", 0.3236, 0.1594, 0.9988], ["Si", 0.5033, 0.5149, 0.9995], ["Si", 0.6645, 0.844, 0.0009], ["Si", 0.496, 0.0002, 0.9995], ["Si", 0.6695, 0.3311, 0.9983], ["Si", 0.8348, 0.6638, 0.9998], ["Si", 0.8409, 0.1703, 0.0009], ["C", 0.1672, 0.6685, 0.0147], ["C", 0.3304, 0.9994, 0.0133], ["C", 0.1623, 0.1645, 0.0129], ["C", 0.3361, 0.5056, 0.0143], ["C", 0.4984, 0.8376, 0.0146], ["C", 0.4986, 0.3355, 0.0098], ["C", 0.6713, 0.6747, 0.013], ["C", 0.834, 0.0023, 0.0146], ["C", 0.6675, 0.166, 0.0126], ["C", 0.834, 0.4973, 0.0129], ["C", 0.998, 0.8305, 0.014], ["C", 0.004, 0.3366, 0.0144], ["Si", 0.1666, 0.6669, 0.055], ["Si", 0.3326, 0.9995, 0.0544], ["Si", 0.1655, 0.1657, 0.0543], ["Si", 0.3339, 0.5012, 0.0549], ["Si", 0.4995, 0.8343, 0.055], ["Si", 0.4995, 0.3336, 0.0534], ["Si", 0.6678, 0.6686, 0.0544], ["Si", 0.8335, 0.0003, 0.055], ["Si", 0.6667, 0.1663, 0.0542], ["Si", 0.8335, 0.4992, 0.0543], ["Si", 0.9994, 0.8326, 0.0547], ["Si", 0.0007, 0.334, 0.055], ["C", 0.1667, 0.5, 0.0683], ["C", 0.3333, 0.8333, 0.0683], ["C", 0.1667, 1.0, 0.0683], ["C", 0.3333, 0.3333, 0.0683], ["C", 0.5, 0.6667, 0.0683], ["C", 0.5, 0.1667, 0.0683], ["C", 0.6667, 0.5, 0.0683], ["C", 0.8333, 0.8333, 0.0683], ["C", 0.6667, 1.0, 0.0683], ["C", 0.8333, 0.3333, 0.0683], ["C", 0.0, 0.6667, 0.0683], ["C", 0.0, 0.1667, 0.0683], ["Si", 0.1667, 0.5, 0.1094], ["Si", 0.3333, 0.8333, 0.1094], ["Si", 0.1667, 1.0, 0.1094], ["Si", 0.3333, 0.3333, 0.1094], ["Si", 0.5, 0.6667, 0.1094], ["Si", 0.5, 0.1667, 0.1094], ["Si", 0.6667, 0.5, 0.1094], ["Si", 0.8333, 0.8333, 0.1094], ["Si", 0.6667, 1.0, 0.1094], ["Si", 0.8333, 0.3333, 0.1094], ["Si", 0.0, 0.6667, 0.1094], ["Si", 0.0, 0.1667, 0.1094], ["C", 0.1667, 0.6667, 0.1231], ["C", 0.3333, 0.0, 0.1231], ["C", 0.1667, 0.1667, 0.1231], ["C", 0.3333, 0.5, 0.1231], ["C", 0.5, 0.8333, 0.1231], ["C", 0.5, 0.3333, 0.1231], ["C", 0.6667, 0.6667, 0.1231], ["C", 0.8333, 0.0, 0.1231], ["C", 0.6667, 0.1667, 0.1231], ["C", 0.8333, 0.5, 0.1231], ["C", 0.0, 0.8333, 0.1231], ["C", 0.0, 0.3333, 0.1231], ["Si", 0.1667, 0.6667, 0.1641], ["Si", 0.3333, 0.0, 0.1641], ["Si", 0.1667, 0.1667, 0.1641], ["Si", 0.3333, 0.5, 0.1641], ["Si", 0.5, 0.8333, 0.1641], ["Si", 0.5, 0.3333, 0.1641], ["Si", 0.6667, 0.6667, 0.1641], ["Si", 0.8333, 0.0, 0.1641], ["Si", 0.6667, 0.1667, 0.1641], ["Si", 0.8333, 0.5, 0.1641], ["Si", 0.0, 0.8333, 0.1641], ["Si", 0.0, 0.3333, 0.1641], ["C", 1.0, 0.5, 0.1777], ["C", 0.1667, 0.8333, 0.1777], ["C", 0.0, 0.0, 0.1777], ["C", 0.1667, 0.3333, 0.1777], ["C", 0.3333, 0.6667, 0.1777], ["C", 0.3333, 0.1667, 0.1777], ["C", 0.5, 0.5, 0.1777], ["C", 0.6667, 0.8333, 0.1777], ["C", 0.5, 1.0, 0.1777], ["C", 0.6667, 0.3333, 0.1777], ["C", 0.8333, 0.6667, 0.1777], ["C", 0.8333, 0.1667, 0.1777], ["Si", 1.0, 0.5, 0.2188], ["Si", 0.1667, 0.8333, 0.2188], ["Si", 0.0, 0.0, 0.2188], ["Si", 0.1667, 0.3333, 0.2188], ["Si", 0.3333, 0.6667, 0.2188], ["Si", 0.3333, 0.1667, 0.2188], ["Si", 0.5, 0.5, 0.2188], ["Si", 0.6667, 0.8333, 0.2188], ["Si", 0.5, 1.0, 0.2188], ["Si", 0.6667, 0.3333, 0.2188], ["Si", 0.8333, 0.6667, 0.2188], ["Si", 0.8333, 0.1667, 0.2188], ["C", 0.1667, 0.6667, 0.2325], ["C", 0.3333, 0.0, 0.2325], ["C", 0.1667, 0.1667, 0.2325], ["C", 0.3333, 0.5, 0.2325], ["C", 0.5, 0.8333, 0.2325], ["C", 0.5, 0.3333, 0.2325], ["C", 0.6667, 0.6667, 0.2325], ["C", 0.8333, 0.0, 0.2325], ["C", 0.6667, 0.1667, 0.2325], ["C", 0.8333, 0.5, 0.2325], ["C", 0.0, 0.8333, 0.2325], ["C", 0.0, 0.3333, 0.2325], ["H", 0.1667, 0.6667, 0.2558], ["H", 0.3333, 0.0, 0.2558], ["H", 0.1667, 0.1667, 0.2558], ["H", 0.3333, 0.5, 0.2558], ["H", 0.5, 0.8333, 0.2558], ["H", 0.5, 0.3333, 0.2558], ["H", 0.6667, 0.6667, 0.2558], ["H", 0.8333, 0.0, 0.2558], ["H", 0.6667, 0.1667, 0.2558], ["H", 0.8333, 0.5, 0.2558], ["H", 0.0, 0.8333, 0.2558], ["H", 0.0, 0.3333, 0.2558], ["La", 0.2968, 0.2323, 0.8694], ["O", 0.1518, 0.8196, 0.9648], ["La", 0.747, 0.7702, 0.9368], ["O", 0.8771, 0.2998, 0.8175], ["O", 0.9915, 0.4993, 0.6313], ["O", 0.6454, 0.1318, 0.7651], ["La", 0.5662, 0.4298, 0.815], ["O", 0.603, 0.4093, 0.6982], ["O", 0.3317, 0.5377, 0.7834], ["O", 0.6268, 0.4187, 0.7686], ["O", 0.0635, 0.2013, 0.8569], ["O", 0.0702, 0.8809, 0.6925], ["O", 0.3387, 0.7906, 0.8931], ["O", 0.831, 0.001, 0.9099], ["O", 0.1323, 0.9814, 0.8872], ["La", 0.9713, 0.6688, 0.6633], ["O", 0.4997, 0.5006, 0.8633], ["O", 0.023, 0.1463, 0.6867], ["O", 0.7635, 0.7074, 0.683], ["O", 0.6639, 0.3594, 0.6311], ["La", 0.4536, 0.2322, 0.733], ["O", 0.5153, 0.5476, 0.9639], ["O", 0.4008, 0.0677, 0.6957], ["O", 0.9706, 0.9694, 0.9646], ["O", 0.2212, 0.0276, 0.7546], ["La", 0.1509, 0.7794, 0.8598], ["O", 0.3432, 0.9309, 0.8268], ["B", 0.477, 0.6239, 0.7833], ["O", 0.7185, 0.2543, 0.8904], ["O", 0.8214, 0.9055, 0.7438], ["B", 0.6054, 0.5832, 0.8834], ["O", 0.5681, 0.2577, 0.8516], ["La", 0.2971, 0.5354, 0.7281], ["O", 0.293, 0.3068, 0.7244], ["O", 0.8318, 0.6478, 0.964], ["O", 0.2903, 0.3458, 0.9105], ["La", 0.6048, 0.9329, 0.7349], ["La", 0.8715, 0.4913, 0.9305], ["La", 0.6252, 0.1889, 0.6663], ["O", 0.6969, 0.9422, 0.8296], ["O", 0.4875, 0.005, 0.9634], ["La", 0.1146, 0.3328, 0.8034], ["O", 0.0062, 0.9934, 0.6314], ["O", 0.0551, 0.3434, 0.7535], ["O", 0.6366, 0.7959, 0.6313], ["O", 0.8336, 0.3065, 0.6984], ["O", 0.0265, 0.5088, 0.9649], ["O", 0.929, 0.6216, 0.7405], ["La", 0.2367, 0.5384, 0.9308], ["O", 0.4555, 0.6172, 0.6895], ["O", 0.8327, 0.1672, 0.6344], ["La", 0.1671, 0.8115, 0.728], ["O", 0.1653, 0.8322, 0.6329], ["O", 0.5542, 0.6874, 0.7585], ["La", 0.8169, 0.9438, 0.6648], ["O", 0.4712, 0.1793, 0.8998], ["La", 0.6882, 0.089, 0.9332], ["La", 0.0566, 0.1221, 0.7358], ["O", 0.987, 0.5905, 0.8867], ["La", 0.2056, 0.0895, 0.6653], ["La", 0.2024, 0.0206, 0.8029], ["La", 0.2912, 0.9405, 0.9299], ["La", 0.4768, 0.3493, 0.9398], ["B", 0.5876, 0.2325, 0.8804], ["O", 0.5575, 0.649, 0.8089], ["La", 0.392, 0.7902, 0.6664], ["O", 0.3386, 0.687, 0.9658], ["O", 0.3227, 0.6379, 0.6297], ["La", 0.7181, 0.6267, 0.7287], ["O", 0.6592, 0.8696, 0.9656], ["O", 0.6285, 0.9689, 0.6874], ["O", 0.0015, 0.3496, 0.915], ["O", 0.9773, 0.8436, 0.8263], ["O", 0.182, 0.3249, 0.6318], ["O", 0.0203, 0.0879, 0.79], ["La", 0.5709, 0.5374, 0.6572], ["O", 0.6741, 0.322, 0.9619], ["La", 0.6395, 0.1157, 0.8151], ["La", 0.8531, 0.3729, 0.7446], ["O", 0.3664, 0.7859, 0.7341], ["La", 0.9724, 0.3757, 0.8665], ["La", 0.4454, 0.717, 0.8521], ["La", 0.041, 0.3625, 0.6648], ["O", 0.8121, 0.6606, 0.629], ["O", 0.1512, 0.6095, 0.692], ["O", 0.6542, 0.5297, 0.9051], ["O", 0.8611, 0.1766, 0.9654], ["O", 0.1881, 0.3515, 0.9658], ["O", 0.4974, 0.9915, 0.632], ["La", 0.8996, 0.9593, 0.8645], ["O", 0.3658, 0.1904, 0.6298], ["O", 0.6582, 0.7322, 0.8826], ["La", 0.0572, 0.1645, 0.9337], ["O", 0.3253, 0.2688, 0.8161], ["La", 0.8073, 0.8649, 0.793], ["O", 0.3036, 0.1407, 0.9626], ["O", 0.2018, 0.5645, 0.846]]}, "definitions": "The barrier for holes is the channel's valence edge less the insulator's, and that for electrons is the insulator's conduction edge less the channel's. By our own rule, the glass's valence edge passes over one filled level for every 20 anions, which in oxides usually puts it 0.2 to 0.7 eV under the highest, and with nitrogen can put it further. Its conduction edge passes over up to as many empty levels that are spread over fewer than ten atoms.", "run_times": ["r²SCAN and HSE06 on the channel's crystal (8 atoms): 8 s on 16 vCPUs (Intel Xeon).", "melt, quench and vibrations of the glass with PET-MAD, 6 runs (95 atoms): 831 to 1,087 s each on 4 vCPUs (Intel Xeon).", "r²SCAN relaxation of the glass in the DFT code, 6 runs (95 atoms): 222 to 723 s each on 16 vCPUs (AMD EPYC, Intel Xeon).", "levels of the glass in the DFT code, once with HSE06 and twice with dielectric-dependent PBE0, 6 runs (95 atoms): 248 to 465 s each on 16 vCPUs (AMD EPYC, Intel Xeon).", "melt and quench of the insulator on the channel with PET-MAD, 10 runs (265 atoms): 661 to 1,775 s each on 16 vCPUs (AMD EPYC, Intel Xeon).", "r²SCAN relaxation of the stack in the DFT code, 10 runs (361 atoms): 255 to 713 s each on 16 vCPUs (AMD EPYC, Intel Xeon)."]}